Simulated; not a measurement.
{"formula": "Ag3Pd3RhO8", "space_group": "P-1", "property": "relaxed structure and formation energy", "method": {"name": "r²SCAN", "program": "dft", "known_error": "On oxides and halides in our tests, it missed measured formation enthalpies by 0.07 eV per atom and volumes by 1% on average. Its competing phases and elements may have used any of our builds. Put on one zero, their energies agreed within 0.13 meV per atom in nine of ten, but about one magnetic run in fifty ended in another state."}, "notes": ["A learned potential took the relaxation's first steps, and DFT finished it. No distortion of lower symmetry was looked for, except any that an order of spins or orbitals brings, so the crystal may be unstable against one.", "The hull is built from a list of measured and predicted phases of these elements, in the same method. Most of those were relaxed by a learned potential and then loosely by DFT, which in a few left the potential's cell as it was.", "In our tests the cohesive energies of 22 transition metals missed by 0.4 eV per atom on average, and a compound carries its elements' errors in proportion.", "The states at the Fermi level are averaged over about 0.1 eV.", "A label such as Ag1 counts that element's sites, in the structure's order.", "The formation energy is relative to fcc Ag, fcc Pd (ferromagnetic in r²SCAN, unlike the real metal; the moments lower that metal by about 10 meV per Pd atom), fcc Rh and O₂ molecules.", "Our list of phases has no other structure of this formula, so none was compared.", "Without a U, r²SCAN can turn an insulating oxide or halide with moments into a metal.", "r²SCAN can give a metal moments that are too large, or that the real one lacks, and can choose the wrong order."], "caution": "Some of these results are doubtful; see the notes after them.", "structure": {"cell": {"a": 6.169, "b": 6.184, "c": 7.082, "alpha": 66.14, "beta": 65.86, "gamma": 61.3}, "sites": [["Ag", "1a", 0, 0, 0], ["Ag", "1c", 0, 0.5, 0], ["Ag", "1d", 0.5, 0, 0], ["Pd", "1b", 0, 0, 0.5], ["Pd", "1f", 0.5, 0, 0.5], ["Pd", "1g", 0, 0.5, 0.5], ["Rh", "1h", 0.5, 0.5, 0.5], ["O", "2i", 0.1186, 0.6183, 0.6606], ["O", "2i", 0.1286, 0.0831, 0.6705], ["O", "2i", 0.3781, 0.3765, 0.3479], ["O", "2i", 0.4166, 0.8707, 0.3288]], "relaxed_in": "r²SCAN", "before_relaxation": {"source": "a calculated one from the Alexandria database", "space_group": "C2/m", "cell": {"a": 10.948, "b": 6.287, "c": 7.524, "beta": 122.84}, "sites": [["Ag", "2a", 0, 0, 0], ["Ag", "4e", 0.25, 0.25, 0], ["Pd", "2c", 0, 0, 0.5], ["Pd", "4f", 0.25, 0.25, 0.5], ["Rh", "2d", 0, 0.5, 0.5], ["O", "4i", 0.1032, 0, 0.3327], ["O", "4i", 0.3908, 0, 0.6509], ["O", "8j", 0.1425, 0.2535, 0.6653]]}}, "values": {"formation_energy_eV_per_atom": -0.454, "energy_above_hull_meV_per_atom": 87, "cohesive_energy_eV_per_atom": 3.73, "band_gap_eV": 0.0, "states_at_fermi_level_per_eV_per_atom": 0.06, "unenhanced_sommerfeld_coefficient_mJ_per_K2_per_mol_of_atoms": 0.14, "density_g_per_cm3": 6.95, "volume_Å3_per_atom": 13.92, "magnetic_order": "ferrimagnetic", "kind_of_order_is_decided_in_this_method": false, "net_moment_μB_per_formula_unit": 0.94, "dimensions_of_bonding": 3, "is_polar": false, "nearest_neighbours_Å": {"Pd–O": 2.01, "Rh–O": 2.03, "Ag–O": 2.06}, "neighbours": {"Ag1, Ag2 and Ag3": "2 O at 2.06 to 2.12 Å (180° apart) and 4 Ag at 3.08 to 3.15 Å", "Pd1 and Pd3": "6 O at 2.01 to 2.24 Å [PdO₆ octahedron, uneven bonds, angles 79 to 101°]", "Pd2": "6 O at 2.02 Å [PdO₆ octahedron, angles 81 to 99°]", "Rh": "6 O (2 at 2.03 and 4 at 2.05 Å) [RhO₆ octahedron, angles 80 to 100°]", "O1 and O4": "1 Rh at 2.03 to 2.05 Å, 2 Pd at 2.02 to 2.23 Å and 1 Ag at 2.06 to 2.12 Å", "O2": "3 Pd (1 at 2.01, 1 at 2.02 and 1 at 2.24 Å) and 1 Ag at 2.06 Å", "O3": "2 Pd at 2.02 Å and 1 Rh at 2.05 Å"}, "shortest_distances_of_other_pairs_Å": {"Pd–Pd": 3.08, "Pd–Rh": 3.08, "Ag–Pd": 3.54, "Ag–Rh": 3.62}, "lowest_mixture_of_other_formulas": [{"formula": "AgPdO2", "space_group": "P2/m", "share_of_atoms": 0.8, "formation_energy_eV_per_atom": -0.437, "structure_is_from": "the Materials Project"}, {"formula": "RhO2", "space_group": "P4_2/mnm", "share_of_atoms": 0.2, "formation_energy_eV_per_atom": -0.956, "structure_is_from": "the Materials Project"}], "energy_above_that_mixture_meV_per_atom": 87}, "notes_on_the_results": {"notes": ["The crystal's relaxation began in space group C2/m with 15 atoms in the primitive cell, and didn't keep that symmetry.", "Through its 6 O, each Pd shares edges with 4 Pd and 2 Rh. Through its 6 O, Rh shares edges with 6 Pd. That count leaves out Ag.", "The magnetic order is undecided, since the lowest states are too close to rank with confidence.", "Against the structure on which the magnetic orders were first compared, the lowest one's relaxation shifts atoms by up to 0.15 Å.", "It has no gap, as the valence and conduction bands overlap, by at least 0.23 eV."]}, "run_times": {"relaxation_and_ground_state": ["The learned potential PET-MAD, first guess at the structure, which DFT may not use (15 atoms): 11 s on 4 vCPUs (AMD EPYC).", "r²SCAN single point, 2 runs (15 atoms): 10 s (144 k-points, light settings) and 16 s (48 k-points, spin-polarised) on 4 vCPUs (AMD EPYC).", "r²SCAN single point, 25 runs (spin-polarised): from 8 s (15 atoms, 144 k-points, light settings) to 4.5 min (30 atoms, 224 k-points) on 16 vCPUs, summing to 11 min.", "r²SCAN relaxation, 2 runs (spin-polarised): 59 s (15 atoms, 180 k-points, 11 steps) and 6.3 min (30 atoms, 224 k-points, 13 steps) on 16 vCPUs.", "r²SCAN single point with band energies, 5 runs (30 atoms, 224 k-points, spin-polarised): from 91 s (bands at 29 k-points) to 2.8 min (bands at 15 k-points) on 16 vCPUs, summing to 10 min.", "Together these used 7.6 vCPU-hours."]}}